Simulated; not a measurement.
{"formula": "NaBeCrTe3", "space_group": "Cmcm", "property": "relaxed structure and formation energy", "method": {"name": "r²SCAN+rVV10", "program": "dft"}, "notes": ["A learned potential took the relaxation's first steps, and DFT finished it. No distortion of lower symmetry was looked for, except any that an order of spins or orbitals brings, so the crystal may be unstable against one.", "The values with spin–orbit coupling rest on a further run, with no atom moved and the spins started along c. All the others leave it out.", "The hull is built from a list of measured and predicted phases of these elements, in the same method. Most of those were relaxed by a learned potential and then loosely by DFT, which in a few left the potential's cell as it was.", "In our tests the cohesive energies of 22 transition metals missed by 0.4 eV per atom on average, and a compound carries its elements' errors in proportion.", "The states at the Fermi level are averaged over about 0.1 eV.", "A label such as Te1 counts that element's sites, in the structure's order.", "Our list of phases has no other structure of this formula, so none was compared.", "r²SCAN+rVV10 can give a metal moments that are too large, or that the real one lacks, and can choose the wrong order."], "caution": "Some of these results are doubtful; see the notes after them.", "structure": {"cell": {"a": 3.97, "b": 14.223, "c": 10.617}, "sites": [["Na", "4c", 0, 0.2452, 0.25], ["Be", "4c", 0, 0.534, 0.25], ["Cr", "4a", 0, 0, 0], ["Te", "4c", 0, 0.9283, 0.25], ["Te", "8f", 0, 0.3727, 0.5579]], "relaxed_in": "r²SCAN+rVV10", "before_relaxation": {"source": "a calculated one from the Open Quantum Materials Database", "space_group": "Cmcm", "cell": {"a": 3.961, "b": 14.395, "c": 10.574}, "sites": [["Na", "4c", 0, 0.2451, 0.25], ["Be", "4c", 0, 0.534, 0.25], ["Cr", "4a", 0, 0, 0], ["Te", "4c", 0, 0.9291, 0.25], ["Te", "8f", 0, 0.3735, 0.5559]]}}, "values": {"formation_energy_eV_per_atom": -0.573, "energy_above_hull_meV_per_atom": 84, "cohesive_energy_eV_per_atom": 3.29, "band_gap_eV": 0.0, "states_at_fermi_level_per_eV_per_atom": 0.14, "unenhanced_sommerfeld_coefficient_mJ_per_K2_per_mol_of_atoms": 0.34, "density_g_per_cm3": 5.17, "volume_Å3_per_atom": 24.98, "magnetic_order": "ferromagnetic", "kind_of_order_is_decided_in_this_method": false, "net_moment_μB_per_formula_unit": 3.01, "formation_energy_with_spin_orbit_eV_per_atom": -0.567, "band_gap_with_spin_orbit_eV": 0.0, "states_at_fermi_level_with_spin_orbit_per_eV_per_atom": 0.15, "dimensions_of_bonding": 3, "is_polar": false, "nearest_neighbours_Å": {"Be–Te": 2.43, "Cr–Te": 2.76, "Na–Te": 3.27}, "neighbours": {"Na": "8 Te (2 at 3.27, 4 at 3.30 and 2 at 3.74 Å) and 2 Be at 3.60 Å", "Be": "4 Te (2 at 2.43 and 2 at 2.49 Å) [BeTe₄ tetrahedron, angles 106 to 114°]", "Cr": "6 Te (4 at 2.76 and 2 at 2.84 Å) [CrTe₆ octahedron]", "Te1": "2 Be at 2.49 Å (106° apart), 2 Cr at 2.84 Å and 2 Na at 3.27 Å", "Te2": "1 Be at 2.43 Å, 2 Cr at 2.76 Å and 3 Na (2 at 3.30 and 1 at 3.74 Å)"}, "shortest_distances_of_other_pairs_Å": {"Be–Cr": 3.35, "Na–Na": 3.97, "Be–Be": 3.97, "Cr–Cr": 3.97}, "lowest_mixture_of_other_formulas": [{"formula": "NaCrTe2", "space_group": "P-3m1", "share_of_atoms": 0.667, "formation_energy_eV_per_atom": -0.754, "structure_is_from": "OQMD"}, {"formula": "BeTe", "space_group": "F-43m", "share_of_atoms": 0.333, "formation_energy_eV_per_atom": -0.461, "structure_is_from": "the Materials Project"}], "energy_above_that_mixture_meV_per_atom": 84}, "notes_on_the_results": {"notes": ["Through its 8 Te, Na shares faces with 2 Na, edges with 4 Na, 3 Be and 6 Cr, and corners with 4 Be and 4 Cr. Through its 4 Te, Be shares edges with 3 Na and 4 Cr, and corners with 4 Na and 2 Be (Be–Te–Be 106°). Through its 6 Te, Cr shares edges with 6 Na, 4 Be and 2 Cr, and corners with 4 Na and 2 Cr (Cr–Te–Cr 138°).", "The formation energy is relative to bcc Na, hcp Be, antiferromagnetic bcc Cr and trigonal Te.", "The magnetic order is undecided, since the lowest states are too close to rank with confidence.", "It has no gap, as the valence and conduction bands overlap, by at least 0.28 eV.", "With spin–orbit coupling it has no gap, as the valence and conduction bands, of both spins together, overlap by at least 0.46 eV. Without it there is none, as they overlap by at least 0.28 eV. The two overlaps come from different k-points, so a change in them needn't all be the coupling's."], "on_the_method": {"known_error": "On compounds with a large volume per atom in our tests, it missed measured formation enthalpies by 0.06 eV per atom and volumes by 1.7% on average. Its competing phases and elements may have used any of our builds. Put on one zero, their energies agreed within 0.13 meV per atom in nine of ten, but about one magnetic run in fifty ended in another state."}}, "run_times": {"relaxation_and_ground_state": ["The learned potential PET-OMat, first guess at the structure, which DFT may not use (12 atoms): 14 s on 4 vCPUs (AMD EPYC).", "r²SCAN+rVV10 single point (12 atoms, 48 k-points, spin-polarised): 29 s on 4 vCPUs (Intel Xeon).", "r²SCAN+rVV10 single point, 12 runs (spin-polarised): from 6 s (12 atoms, 160 k-points, light settings) to 51 s (24 atoms, 96 k-points, light settings) on 16 vCPUs, summing to 5.3 min.", "r²SCAN+rVV10 relaxation (12 atoms, 144 k-points, spin-polarised, 6 steps): 22 s on 16 vCPUs (Intel Xeon).", "r²SCAN+rVV10 single point with band energies, 3 runs (12 atoms, 320 k-points, spin-polarised): from 22 s (bands at 8 k-points) to 62 s (bands at 160 k-points) on 16 vCPUs (Intel Xeon), summing to 1.9 min.", "r²SCAN+rVV10 single point with density of states (12 atoms, 80 k-points, 640-point k-mesh for the density of states, spin-polarised): 35 s on 16 vCPUs (Intel Xeon).", "r²SCAN+rVV10+SOC single point with density of states (12 atoms, 80 k-points, 640-point k-mesh for the density of states): 79 s on 16 vCPUs (Intel Xeon).", "r²SCAN+rVV10+SOC single point with band energies (12 atoms, 80 k-points, bands at 16 k-points): 43 s on 16 vCPUs (Intel Xeon).", "Together these used 2.8 vCPU-hours."]}}